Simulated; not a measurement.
{"material": "amorphous SiO₂/largely crystalline HfO₂ with an oxide layer of 75% V and 25% Sr", "family": "dipole layers between amorphous silica and largely crystalline hafnia", "design": {"dopant": "V", "codopant": "Sr", "share": 25}, "added_cations_1e14_per_cm2": {"Sr": 1.81, "V": 5.44}, "method": "Learned potentials made this structure. NEP89 quenched the two films, and PET-MAD relaxed them, and then, with every mass set to 25 u, melted the middle of the stack at 5000 K, held it at 3200 K for 4.5 ps, cooled it to 1400 K in 9 ps and then to 100 K, and relaxed it. r²SCAN at 500 eV (PAW, Γ point, dipole correction) then relaxed it for up to 12 steps, towards 0.12 eV/Å. Atoms tagged 0 stayed where the potentials put them, and those tagged 2 moved as one body. The undoped stacks' and crystalline oxides' values were calculated beforehand in the DFT code, with the same PAW files. A threshold shift is the vacuum step of a blank, which is the same stack with a layer of HfO₂, less this stack's.", "check_against_measurements": "This method missed its check: for six elements, differences between mean shifts were 0.32 V off, where 0.25 was allowed and predicting no change gives 0.44. That supports a large change's direction, and not its size. The other quantities are unchecked. Measured with Sr alone, in other stacks: the most negative of five caps of unknown dose (Kirsch et al., Applied Physics Letters, 2008), whose shifts were 0.25 to 0.6 V in size (Sivasubramani et al., VLSI Symposium 2007). No measured shift was compared for V.", "limits": "There is no silicon channel, gate metal or fixed charge, and the layer was put at the interface by hand. The potentials have no explicit long-range electrostatics. PET-MAD's energies favour large dipoles more than r²SCAN's do, so it probably exaggerates differences between layers. The slab's free faces can set its gap. The melt's height is fixed by an assumed volume for each oxide, which the added thickness mostly repeats.", "note": "This is one small glass. Its step scatters from glass to glass by 0.6 to 1.2 V, depending on the layer, so only the mean of many is a prediction. A state's shares are as the DFT code divides it among the atoms, and another division would give other shares.", "zero_of_the_shifts": "The blank only adds HfO₂ to HfO₂, which should shift nothing, yet its vacuum step lies 0.26 ± 0.05 V from that of the stack with no layer, for an unknown cause. So the zero of these shifts is unsure by about that much, and those from the blank were mostly more negative than the measured ones.", "threshold_shift_of_all_cells_V": {"mean": -0.378, "standard_error": 0.071, "cells": 126, "mean_from_the_stack_with_no_layer": -0.111}, "r2SCAN": {"vacuum_step_hafnia_less_silica_eV": -0.525, "slab_gap_eV": 0.853, "highest_filled_state_shares": {"O": 0.95, "Si": 0.0, "Hf": 0.04, "V": 0.0, "Sr": 0.0}, "lowest_empty_state_shares": {"O": 0.25, "Si": 0.01, "Hf": 0.0, "V": 0.73, "Sr": 0.0}, "threshold_shift_V": -0.84, "largest_force_left_eV_per_angstrom": 0.089, "dopants": {"Sr": {"effective_coordination_number": 5.28, "oxygen_bond_angstrom": 2.549, "share_of_its_oxygens_on_Si": 0.25, "share_of_its_oxygens_on_Hf": 0.67}, "V": {"effective_coordination_number": 3.68, "oxygen_bond_angstrom": 1.711, "share_of_its_oxygens_on_Si": 0.25, "share_of_its_oxygens_on_Hf": 0.58}}, "Si_O_Si_bridges": 44, "oxygens_on_one_Si": 8, "O_O_bonds": 0}, "structure_from_the_learned_potentials": {"cell_angstrom": [10.5, 10.5, 30.0], "elements": "O O O O O Si Si O Si Si Si Si O O O O O O Si O O O Si O Si Si O Si Si O O O O O O Si O O O O Si O O O O Si Si Si O O O Si Si Si O O O O O O O Si O O O Si O O Si Si O O Hf O O O Hf Hf O O O O Hf O O Hf O O Hf O Hf O O O Hf O O O O O Hf Hf O O O O O O O Hf O O O O O O O Hf Hf Hf Hf O O O O O Hf O O Hf Hf O O Hf Hf O O Hf Hf O Hf Hf O O O O O O V O V V O O O O V Sr O Sr V O O V O O O O O", "tags": "0001110111010010110000111011001110100011000101001010110000100111100011111221121121211121112222111222211222222112111211222111222222121121121112211111111111111111111111111", "positions_angstrom": [[0.65, 7.372, 8.756], [7.923, 1.244, 8.985], [8.606, 9.774, 5.972], [2.271, 3.05, 13.373], [3.153, 10.08, 10.713], [7.982, 6.664, 10.089], [7.054, 9.508, 6.415], [6.843, 6.568, 11.248], [8.292, 2.796, 9.338], [5.718, 5.521, 11.804], [3.577, 5.791, 7.347], [10.425, 8.029, 15.168], [9.646, 9.429, 8.28], [1.666, 3.479, 5.42], [8.919, 7.976, 10.302], [0.365, 2.667, 7.518], [2.482, 3.864, 10.861], [2.791, 6.548, 11.219], [6.63, 6.561, 7.15], [2.725, 1.775, 7.042], [2.504, 6.864, 6.748], [7.392, 6.573, 8.595], [2.541, 2.564, 11.846], [1.437, 1.43, 11.422], [7.292, 3.086, 12.119], [6.426, 0.661, 8.723], [5.599, 0.438, 10.063], [9.632, 4.306, 11.2], [10.016, 9.482, 6.712], [9.395, 3.806, 5.648], [9.734, 3.062, 10.118], [8.965, 5.421, 10.26], [5.078, 10.096, 12.458], [0.58, 0.2, 6.529], [4.334, 2.393, 15.159], [1.262, 1.297, 7.532], [8.175, 3.65, 7.961], [7.003, 2.709, 5.721], [7.166, 3.178, 10.463], [4.814, 5.072, 10.534], [0.353, 3.848, 6.372], [1.536, 0.612, 8.96], [5.041, 6.431, 7.439], [4.018, 1.911, 11.607], [3.737, 4.37, 6.601], [3.252, 6.781, 12.771], [5.783, 1.675, 6.03], [3.136, 2.977, 6.036], [8.757, 3.773, 12.438], [4.432, 2.27, 5.303], [3.18, 8.242, 13.422], [7.929, 3.869, 6.374], [3.21, 5.221, 10.337], [1.638, 0.12, 10.472], [6.676, 9.743, 7.988], [6.801, 7.912, 6.245], [5.627, 1.62, 7.665], [6.175, 0.134, 5.589], [4.767, 6.25, 12.901], [0.434, 5.36, 6.988], [0.163, 8.031, 6.295], [10.225, 8.525, 9.495], [0.576, 9.396, 10.587], [6.256, 4.248, 12.624], [0.047, 7.218, 13.751], [0.928, 6.899, 7.201], [2.892, 5.455, 8.779], [7.207, 5.324, 6.263], [4.469, 0.416, 11.18], [0.658, 5.722, 13.4], [0.343, 5.109, 11.95], [2.234, 5.861, 13.641], [1.497, 10.481, 17.105], [1.49, 0.081, 22.684], [10.234, 8.186, 24.694], [3.027, 9.176, 20.648], [6.732, 7.639, 19.176], [3.238, 1.497, 23.167], [10.131, 9.207, 20.694], [10.209, 1.175, 21.066], [6.739, 0.128, 24.639], [8.557, 9.064, 18.53], [10.236, 6.746, 23.17], [10.353, 6.798, 16.334], [7.923, 5.579, 15.702], [6.54, 2.525, 19.423], [4.986, 7.86, 22.88], [9.724, 4.153, 20.239], [1.346, 10.411, 20.555], [3.295, 6.21, 17.698], [4.987, 9.334, 24.269], [8.498, 5.332, 22.684], [3.237, 0.128, 24.64], [8.484, 7.858, 22.882], [3.136, 2.346, 19.358], [3.215, 1.15, 21.031], [6.679, 6.673, 21.046], [6.733, 8.187, 24.697], [4.986, 2.612, 22.877], [6.738, 5.377, 24.639], [4.987, 4.083, 24.267], [1.756, 4.973, 17.825], [7.038, 0.233, 16.579], [10.24, 5.377, 24.644], [3.237, 5.379, 24.642], [3.238, 8.188, 24.695], [8.498, 0.08, 22.684], [1.489, 5.331, 22.685], [10.239, 0.126, 24.642], [10.124, 7.686, 19.385], [5.708, 5.939, 18.763], [8.487, 2.609, 22.882], [3.525, 6.475, 20.757], [6.829, 9.281, 20.512], [2.063, 3.948, 19.386], [1.486, 7.859, 22.883], [9.939, 6.628, 21.08], [3.018, 7.62, 19.199], [3.235, 6.748, 23.169], [6.734, 6.748, 23.17], [1.487, 9.333, 24.269], [3.662, 2.626, 17.506], [2.44, 4.289, 15.898], [6.287, 2.73, 17.471], [4.992, 0.085, 22.684], [10.239, 2.936, 24.691], [8.487, 9.332, 24.269], [6.735, 2.938, 24.693], [1.49, 2.609, 22.88], [1.489, 4.082, 24.269], [8.515, 0.03, 20.663], [3.239, 2.937, 24.694], [4.873, 8.534, 19.084], [5.191, 5.301, 20.569], [6.736, 1.499, 23.168], [6.777, 7.72, 17.003], [8.228, 1.208, 18.919], [8.49, 4.083, 24.268], [4.888, 10.098, 20.55], [6.807, 1.295, 21.069], [4.946, 1.151, 16.812], [10.238, 1.496, 23.168], [4.988, 5.333, 22.683], [5.084, 0.932, 19.025], [9.821, 0.41, 16.838], [7.16, 1.68, 12.785], [1.538, 1.076, 18.894], [7.176, 4.219, 20.398], [8.393, 0.084, 17.583], [2.767, 0.396, 13.762], [2.659, 2.778, 15.107], [7.516, 7.365, 15.574], [8.857, 8.568, 15.193], [10.202, 4.313, 17.224], [10.456, 4.744, 14.534], [1.609, 1.684, 15.849], [3.928, 9.818, 13.822], [5.055, 4.711, 16.659], [1.129, 6.498, 18.946], [7.177, 10.249, 13.915], [9.646, 5.219, 15.979], [6.474, 7.67, 14.399], [0.99, 9.074, 15.647], [8.695, 5.259, 20.634], [1.282, 9.0, 18.69], [4.782, 3.412, 20.028], [3.411, 10.382, 17.126], [8.521, 6.414, 19.076], [4.98, 10.194, 15.113]]}, "structure_after_r2SCAN": {"cell_angstrom": [10.5, 10.5, 30.0], "elements": "O O O O O Si Si O Si Si Si Si O O O O O O Si O O O Si O Si Si O Si Si O O O O O O Si O O O O Si O O O O Si Si Si O O O Si Si Si O O O O O O O Si O O O Si O O Si Si O O Hf O O O Hf Hf O O O O Hf O O Hf O O Hf O Hf O O O Hf O O O O O Hf Hf O O O O O O O Hf O O O O O O O Hf Hf Hf Hf O O O O O Hf O O Hf Hf O O Hf Hf O O Hf Hf O Hf Hf O O O O O O V O V V O O O O V Sr O Sr V O O V O O O O O", "tags": "0001110111010010110000111011001110100011000101001010110000100111100011111221121121211121112222111222211222222112111211222111222222121121121112211111111111111111111111111", "positions_angstrom": [[0.65, 7.372, 8.756], [7.923, 1.244, 8.985], [8.606, 9.774, 5.972], [2.282, 2.91, 13.4], [3.156, 10.033, 10.671], [7.999, 6.623, 10.084], [7.054, 9.508, 6.415], [6.869, 6.51, 11.248], [8.275, 2.789, 9.327], [5.714, 5.485, 11.776], [3.577, 5.791, 7.347], [10.386, 7.741, 15.177], [9.646, 9.429, 8.28], [1.666, 3.479, 5.42], [8.924, 7.943, 10.283], [0.365, 2.667, 7.518], [2.545, 3.774, 10.858], [2.735, 6.443, 11.227], [6.63, 6.561, 7.15], [2.725, 1.775, 7.042], [2.504, 6.864, 6.748], [7.392, 6.573, 8.595], [2.567, 2.486, 11.865], [1.443, 1.378, 11.428], [7.245, 3.042, 12.091], [6.426, 0.661, 8.723], [5.609, 0.41, 10.062], [9.619, 4.239, 11.186], [10.016, 9.482, 6.712], [9.395, 3.806, 5.648], [9.714, 3.009, 10.103], [9.006, 5.396, 10.258], [5.072, 9.946, 12.417], [0.58, 0.2, 6.529], [4.298, 2.123, 15.15], [1.262, 1.297, 7.532], [8.175, 3.65, 7.961], [7.003, 2.709, 5.721], [7.139, 3.177, 10.435], [4.825, 5.062, 10.489], [0.353, 3.848, 6.372], [1.536, 0.612, 8.96], [5.041, 6.431, 7.439], [4.039, 1.819, 11.642], [3.737, 4.37, 6.601], [3.209, 6.651, 12.773], [5.783, 1.675, 6.03], [3.136, 2.977, 6.036], [8.708, 3.733, 12.412], [4.432, 2.27, 5.303], [3.07, 8.107, 13.418], [7.929, 3.869, 6.374], [3.214, 5.156, 10.325], [1.643, 0.091, 10.459], [6.676, 9.743, 7.988], [6.801, 7.912, 6.245], [5.627, 1.62, 7.665], [6.175, 0.134, 5.589], [4.752, 6.216, 12.855], [0.434, 5.36, 6.988], [0.163, 8.031, 6.295], [10.222, 8.516, 9.489], [0.564, 9.384, 10.586], [6.21, 4.198, 12.6], [0.027, 6.963, 13.744], [0.928, 6.899, 7.201], [2.892, 5.455, 8.779], [7.207, 5.324, 6.263], [4.478, 0.337, 11.178], [0.683, 5.49, 13.402], [0.387, 4.92, 11.934], [2.258, 5.665, 13.653], [1.444, 10.186, 17.103], [1.349, -0.217, 22.67], [10.093, 7.888, 24.68], [2.909, 8.903, 20.655], [6.595, 7.353, 19.169], [3.096, 1.2, 23.154], [10.002, 8.926, 20.687], [10.076, 0.891, 21.038], [6.598, -0.17, 24.625], [8.446, 8.781, 18.495], [10.094, 6.448, 23.157], [10.348, 6.459, 16.303], [7.876, 5.374, 15.565], [6.416, 2.233, 19.412], [4.845, 7.563, 22.867], [9.587, 3.878, 20.224], [1.223, 10.132, 20.544], [3.13, 5.986, 17.653], [4.846, 9.036, 24.255], [8.357, 5.034, 22.671], [3.096, -0.17, 24.627], [8.342, 7.56, 22.869], [3.002, 2.072, 19.308], [3.08, 0.894, 21.001], [6.544, 6.378, 21.026], [6.592, 7.889, 24.683], [4.845, 2.314, 22.863], [6.597, 5.079, 24.626], [4.846, 3.786, 24.254], [1.58, 4.787, 17.771], [6.988, -0.033, 16.536], [10.098, 5.079, 24.63], [3.096, 5.081, 24.628], [3.096, 7.89, 24.681], [8.357, -0.217, 22.671], [1.348, 5.033, 22.671], [10.098, -0.172, 24.628], [9.976, 7.401, 19.398], [5.537, 5.678, 18.755], [8.346, 2.312, 22.868], [3.395, 6.189, 20.738], [6.715, 8.987, 20.489], [1.952, 3.688, 19.254], [1.345, 7.561, 22.87], [9.781, 6.341, 21.071], [2.9, 7.364, 19.204], [3.094, 6.451, 23.156], [6.593, 6.45, 23.157], [1.346, 9.036, 24.256], [3.522, 2.251, 17.432], [2.355, 4.003, 15.927], [6.173, 2.428, 17.461], [4.85, -0.213, 22.67], [10.098, 2.639, 24.678], [8.346, 9.034, 24.256], [6.594, 2.64, 24.68], [1.348, 2.311, 22.866], [1.348, 3.785, 24.255], [8.395, -0.251, 20.662], [3.098, 2.639, 24.68], [4.749, 8.269, 19.082], [5.054, 5.011, 20.566], [6.595, 1.202, 23.155], [6.657, 7.437, 16.972], [8.109, 0.919, 18.897], [8.349, 3.785, 24.255], [4.775, 9.823, 20.544], [6.656, 0.996, 21.046], [4.862, 0.835, 16.807], [10.097, 1.198, 23.154], [4.847, 5.036, 22.669], [4.961, 0.643, 19.001], [9.755, 0.126, 16.835], [7.102, 1.625, 12.733], [1.433, 0.79, 18.867], [7.032, 3.932, 20.375], [8.322, -0.198, 17.568], [2.791, 0.256, 13.695], [2.619, 2.496, 15.137], [7.414, 7.16, 15.531], [8.83, 8.285, 15.228], [10.011, 4.001, 17.136], [10.465, 4.476, 14.494], [1.544, 1.362, 15.78], [3.911, 9.638, 13.769], [4.909, 4.419, 16.724], [0.99, 6.238, 18.979], [7.173, 10.186, 13.92], [9.559, 4.941, 15.887], [6.42, 7.585, 14.352], [0.956, 8.777, 15.653], [8.548, 4.974, 20.632], [1.171, 8.727, 18.69], [4.649, 3.144, 19.943], [3.344, 10.021, 17.104], [8.381, 6.123, 19.066], [4.945, 9.967, 15.078]]}, "run_times": ["melt and quench of 2 cells with the learned potential PET-MAD, 64 runs (169 atoms): 2,301 to 7,429 s each on 4 vCPUs (AMD EPYC, Intel Xeon).", "r²SCAN relaxation, 128 runs (169 atoms): 111 to 795 s each on 16 vCPUs (AMD EPYC, Intel Xeon).", "HSE06 single point, 4 runs (169 atoms): 723 to 1,147 s each on 16 vCPUs (AMD EPYC, Intel Xeon)."]}